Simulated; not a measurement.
{"formula": "Nb6FeGa2", "space_group": "P-62m", "property": "magnetocrystalline anisotropy and orbital moments", "method": {"name": "r²SCAN with spin–orbit coupling, in the projected form, by second variation, summed by tetrahedra", "program": "dft", "known_error": "On 20 ferromagnetic metals in our tests, given their measured structures and orders, it had the measured easy direction for 16 and the anisotropy constant within a factor of two for 10, but another order can reverse its sign. r²SCAN has no unique form for spins that can tilt. On 60 random magnets with small cells, in the DFT code but with smearing, older PAW data and coarser k-meshes, the spin–orbit part in its multicollinear form, which we trust less, differed from the projected form's by a median of 21%, and had the other sign for 6. In the projected form, second variation came within 10% of self-consistent runs for 56 of the 58 of those that had both."}, "notes": ["The anisotropy is for 0 K, and includes the dipolar energy. We haven't tested the orbital moments against measurements.", "An element's sites are numbered as they come in the structure.", "The remaining notes are on the crystal's structure and ground state.", "r²SCAN puts the magnetic metals Cr, Fe and Co too low in energy beside many of their compounds, so one that has been made can seem unstable, most of all where that element is among its competing phases.", "r²SCAN can give a metal moments that are too large, or that the real one lacks, and can choose the wrong order."], "caution": "Some of these results are doubtful; see the notes after them.", "values": {"anisotropy_constant_MJ_per_m3": -0.008, "anisotropy_energy_meV_per_magnetic_atom": -0.0075, "easy_plane_at_right_angles_to": "c", "direction_is_clear_of_the_k_point_error": false, "orbital_moments_μB": {"spins along c": {"Nb2": -0.01, "Fe": 0.028}, "spins along a": {"Nb2": -0.006, "Fe": 0.024}}}, "structure": {"cell": {"a": 7.203, "c": 3.341}, "sites": [["Nb", "3f", 0.4128, 0, 0], ["Nb", "3g", 0.7469, 0, 0.5], ["Fe", "1a", 0, 0, 0], ["Ga", "2d", "1/3", "2/3", 0.5]], "relaxed_in": "r²SCAN", "starting_structure": "a calculated one from the Alexandria database"}, "ground_state": {"method": "r²SCAN", "program": "dft", "energy_above_hull_meV_per_atom": 53, "magnetic_order": "ferromagnetic"}, "notes_on_the_results": {"notes": ["Spin–orbit coupling is added to the collinear state by second variation. In r²SCAN the spin moments within atomic spheres are Nb1 0.04, Nb2 −0.13, Fe 0.93 μB.", "The spins come out lying in the plane at right angles to c. Along c they cost 0.0075 meV per magnetic atom more, so K = −0.0080 MJ/m³, to within about 0.0347 from the k-points and how they are summed. K is too near its error, so which direction is easier isn't settled.", "In meV per magnetic atom, the energy along a less that along c is made of +0.001 from spin–orbit coupling in second variation with smearing, −0.008 from removing the smearing and −0.001 from the dipolar fields between the atoms (without a sample's shape). Half the change in each element's spin–orbit energy is Nb +0.026, Fe −0.022, Ga −0.005. That splits what two elements cause together equally between them, and would add up to the first part if second order were exact. The shares leave out what removing the smearing adds, so they are at best a rough guide to which element causes the anisotropy.", "Orbital moments are means over a site's atoms, projected on orthogonalised (Löwdin) atomic orbitals, in second variation, and positive where parallel to the atom's spin.", "The elements' parts nearly cancel, so second variation may be far off a self-consistent result.", "The dipolar part is summed over the spin density of the run without spin–orbit coupling. It leaves out each atom's field on itself, taking an atom to be all the points that lie nearest to it. With touching spheres as the atoms, it would be −0.0015 meV per magnetic atom, in place of −0.0009.", "In its projected form, r²SCAN sees the spin density only along the direction that is being tested, so a tilt of the spins away from that direction has no exchange field.", "By the DFT code's own check, second variation's spin–orbit part may be off even in sign, through terms of higher order in the coupling or too coarse a k-mesh.", "The finest k-mesh has 2,200 points. The directions' energies are summed on it by tetrahedra, which have no smearing but converge more slowly with the k-mesh. The density, the spin and orbital moments and the elements' shares have a Gaussian smearing of 0.1 eV. The PAW data and the cutoff, of 561 eV, are the defaults of the DFT code."]}, "run_times": {"this_property": ["r²SCAN single point (9 atoms, 275 k-points, spin-polarised): 47 s on 4 vCPUs (Intel Xeon).", "NumPy and SciPy, dipolar sum over the spin density: 5 s on 4 vCPUs (Intel Xeon).", "r²SCAN single point with force-theorem magnetic anisotropy, continued from the converged state (9 atoms, 275 k-points, 2,200-point k-mesh for the non-self-consistent bands, spin-polarised): 3.6 min on 4 vCPUs (Intel Xeon).", "Together these used 18 vCPU-minutes."]}}